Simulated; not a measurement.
{"formula": "ScPSe3S", "space_group": "P-1", "property": "relaxed structure and formation energy", "method": {"name": "r²SCAN+rVV10", "program": "dft", "known_error": "On layered crystals in our tests, it missed measured formation enthalpies by 0.08 eV per atom and volumes by 1.9% on average. Its competing phases and elements may have used any of our builds. Put on one zero, their energies agreed within 0.13 meV per atom in nine of ten, but about one magnetic run in fifty ended in another state."}, "notes": ["A learned potential took the relaxation's first steps, and DFT finished it. No distortion of lower symmetry was looked for, except any that an order of spins or orbitals brings, so the crystal may be unstable against one.", "The hull is built from a list of measured and predicted phases of these elements, in the same method. Most of those were relaxed by a learned potential and then loosely by DFT, which in a few left the potential's cell as it was.", "In our tests the cohesive energies of 22 transition metals missed by 0.4 eV per atom on average, and a compound carries its elements' errors in proportion.", "A label such as Se1 counts that element's sites, in the structure's order.", "The formation energy is relative to hcp Sc (ferromagnetic in r²SCAN+rVV10, unlike the real metal; the moments lower that metal by about 40 meV per Sc atom), black P (measured enthalpies usually start from red P or else from white P, which lies higher), trigonal Se and orthorhombic S₈.", "Our list of phases has no other structure of this formula, so none was compared.", "The gap in r²SCAN+rVV10 is typically 20 to 30% too narrow, by our tests."], "values": {"formation_energy_eV_per_atom": -0.921, "energy_above_hull_meV_per_atom": 1, "cohesive_energy_eV_per_atom": 4.08, "band_gap_eV": 1.31, "gap_is_direct": false, "least_direct_gap_eV": 1.39, "density_g_per_cm3": 3.96, "volume_Å3_per_atom": 24.1, "magnetic_order": "none", "dimensions_of_bonding": 2, "is_polar": false, "nearest_neighbours_Å": {"P–S": 2.07, "P–Se": 2.16, "Sc–S": 2.66}, "neighbours": {"Sc": "2 S at 2.66 and 2.69 Å and 5 Se at 2.68 to 2.91 Å", "P": "1 S at 2.07 Å and 3 Se (1 at 2.16, 1 at 2.21 and 1 at 2.22 Å)", "Se1": "1 P at 2.21 Å and 2 Sc at 2.82 and 2.91 Å", "Se2": "1 P at 2.22 Å and 2 Sc at 2.81 and 2.91 Å", "Se3": "1 P at 2.16 Å and 1 Sc at 2.68 Å (P–Se–Sc 87°)", "S": "1 P at 2.07 Å and 2 Sc at 2.66 and 2.69 Å"}, "lowest_mixture_of_other_formulas": [{"formula": "ScPSe4", "space_group": "P-1", "share_of_atoms": 0.333, "formation_energy_eV_per_atom": -0.862, "structure_is_by_analogy": true}, {"formula": "Sc2S3", "space_group": "Fddd", "share_of_atoms": 0.278, "formation_energy_eV_per_atom": -2.215, "structure_is_from": "the Materials Project"}, {"formula": "P2Se7", "space_group": "P-1", "share_of_atoms": 0.25, "formation_energy_eV_per_atom": -0.041, "structure_is_by_analogy": true}, {"formula": "P2Se3", "space_group": "P2_1/c", "share_of_atoms": 0.139, "formation_energy_eV_per_atom": -0.069, "structure_is_by_analogy": true}], "energy_above_that_mixture_meV_per_atom": 1}, "structure": {"cell": {"a": 6.38, "b": 6.663, "c": 6.867, "alpha": 86.74, "beta": 88.55, "gamma": 82.92}, "sites": [["Sc", "2i", 0.2025, 0.1953, 0.0612], ["P", "2i", 0.3036, 0.7622, 0.8062], ["Se", "2i", 0.1013, 0.5218, 0.7656], ["Se", "2i", 0.3986, 0.7786, 0.113], ["Se", "2i", 0.4156, 0.2591, 0.3787], ["S", "2i", 0.0843, 0.0142, 0.753]], "relaxed_in": "r²SCAN+rVV10", "before_relaxation": {"source": "a calculated one from the Open Quantum Materials Database", "space_group": "P-1", "cell": {"a": 6.461, "b": 6.748, "c": 7.343, "alpha": 86.86, "beta": 88.45, "gamma": 81.87}, "sites": [["Sc", "2i", 0.1997, 0.1935, 0.0576], ["P", "2i", 0.3073, 0.7635, 0.8192], ["Se", "2i", 0.1077, 0.5237, 0.7817], ["Se", "2i", 0.4, 0.7835, 0.1088], ["Se", "2i", 0.4116, 0.2571, 0.3554], ["S", "2i", 0.0842, 0.0141, 0.7669]]}}, "notes_on_the_results": {"notes": ["Through its 5 Se and 2 S, Sc shares edges with 3 Sc and 3 P, and a corner with 1 P. Through its 3 Se and 1 S, P shares edges with 3 Sc, and a corner with 1 Sc.", "The strongest bonds, judged by their lengths, form layers, and the shortest contact between those is Se–Se at 3.68 Å.", "No moments survive from a start with parallel spins.", "The band gap is indirect, from a point near k = (−0.4, 0.03, 0.13) to a point near k = (0.09, 0.04, 0.3). The least direct gap lies at a point near k = (0.1, 0.03, 0.37). Here k is in the reciprocal axes of the conventional cell."]}, "run_times": {"relaxation_and_ground_state": ["The learned potential PET-MAD, first guess at the structure, which DFT may not use (12 atoms): 10 s on 4 vCPUs (AMD EPYC).", "r²SCAN+rVV10 single point (12 atoms, 36 k-points, spin-polarised): 10 s on 16 vCPUs (AMD EPYC).", "r²SCAN+rVV10 relaxation, 3 runs (12 atoms): from 6 s (36 k-points, 2 steps) to 18 s (36 k-points, 10 steps) on 16 vCPUs (AMD EPYC), summing to 37 s.", "r²SCAN+rVV10 single point with band energies, 3 runs (12 atoms, 36 k-points): from 9 s (bands at 67 k-points) to 13 s (bands at 148 k-points) on 16 vCPUs (AMD EPYC), summing to 33 s.", "Together these used 22 vCPU-minutes."]}}